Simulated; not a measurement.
{"molecule": "SiMe(SH)", "what": "The cross section and rate for the ionisation of methyl(sulfanyl)silicon by electrons, with its polarisability, in the gas", "formula": "CH4SSi", "ligands": {"Me": "methyl", "SH": "sulfanyl"}, "about": "Each species is calculated as one molecule in vacuum, in its lowest form found. Molecules are chosen to fill series, and some have never been made.", "series": ["The ions of MMe(SH), in the gas", "The ions of Si(SH)X, in the gas", "The ions of SiMeX, in the gas", "The ions of SiMeₙ(SH), in the gas", "The ions of SiMe₂₋ₙ(SH)ₙ, in the gas"], "method": {"structure": "The lowest form found of the neutral, a singlet, from starts that the learned potential OrbMol-v2 proposed. It was relaxed in ωB97X-D3(BJ), in PySCF.", "cross_section": "The binary-encounter-Bethe (BEB) model of Kim and Rudd (Phys. Rev. A 50, 3954), a formula with no fitted constant, on the binding and kinetic energies of Hartree–Fock orbitals from PySCF 2.15.1. Those are in def2-TZVP. The level with the largest share (96%) of the orbital that ωB97X-D3(BJ)'s ion lacks is moved to ωB97M-V's vertical ionisation energy, as is any that lies above that, and the others keep Hartree–Fock's energies, which are often too deep. The rates depend strongly on those levels, so they're rougher than the peak. It's the total over all the ions that a collision gives, but leaves out excitation followed by autoionisation. Orbitals of like energies are listed together. Atoms beyond Ne have that basis uncontracted, and SBKJC core potentials, after Huo and Kim (Chem. Phys. Lett. 319, 576). Ionisation from those cores is left out.", "on_G₀W₀'s_levels": "The same sum, on ωB97X-D3(BJ)'s orbitals in that basis, with their binding energies from PySCF's G₀W₀ (density-fitted, by analytic continuation), and with no level moved. Each estimates a band of the photoelectron spectrum, without spin–orbit coupling, though beyond about 20 eV a real band often breaks up into satellites. Levels that DFT puts deeper than 40 eV only keep DFT's energies, and are marked so. A level's make-up is Löwdin's, in the free atoms' orbitals.", "dipole_and_polarisability": "ωB97M-V without its VV10 term, in PySCF, with all electrons in x2c-TZVPPall and diffuse functions. The polarisability is the electronic part alone, from the dipole in small static fields."}, "checks_against_measurements": ["On 13 measured peak cross sections of main-group molecules (etchants, CO2 and halides of Si, Ga, Ge and Sn), BEB on Hartree–Fock's levels is off by a mean of 1.54 Å² (20.6%), and it misses the limits that were set beforehand (20% in values, 50% in their differences, and 85% of those with the right sign). Its mean signed error is -9.8%, and its largest is 3.71 Å². Its differences between related molecules are 38% off, and 10 of the 11 that are clearly not zero have the right sign. On those 13, BEB on G₀W₀'s levels is off by 22.7%, and misses the limits too. On 7 more (alcohols, oxides of nitrogen and C2H2), which are too few to judge, the two are off by 12.5% and 20.6%, or 16.1% and 19.5% with a rough value for SiMe4.", "The rates, and the cross sections away from the peak, aren't checked.", "On 240 measured photoelectron bands up to 20 eV, of 50 small closed-shell molecules with no metal (matched in order), G₀W₀ is off by a mean of 0.24 eV (1.6%) and at most 1.0 eV, which passes the limit of 3% that was set beforehand. On 58 measured first bands of closed shells, many with heavy atoms, G₀W₀ is off by a mean of 0.15 eV (1.3%) and at most 0.5 eV, which passes the limit of 3% that was set beforehand. Radicals' aren't checked.", "On 16 measured polarisabilities (of hydrides, halides, three metallocenes and OsO4), ωB97M-V is off by a mean of 0.31 Å³ (3.6%), which passes the limit of 6% that was set beforehand, as do its trends. It had no case like this one, so this counts as unchecked."], "vertical_ionisation_energy_eV": {"ωB97M-V": 8.64, "PBE0-D3(BJ)": 8.49, "r²SCAN-D4": 8.39, "B2GP-PLYP-D3(BJ)": 8.54, "CCSD(T)": 8.69}, "Hartree–Fock_orbitals_[binding_eV,kinetic_eV,electrons]": [[8.8, 15.7, 2, "moved to the ionisation energy"], [10.7, 17.0, 2], [12.1, 23.1, 2], [14.0, 20.0, 2], [15.2, 24.6, 2], [15.6, 22.6, 2], [17.1, 16.8, 2], [25.5, 27.4, 2], [26.8, 15.3, 2], [305.1, 435.9, 2]], "BEB_cross_section_Å²": {"10 eV": 0.379, "12 eV": 1.12, "15 eV": 2.57, "20 eV": 5.17, "30 eV": 8.38, "50 eV": 10.5, "70 eV": 10.6, "100 eV": 9.86, "200 eV": 7.35, "500 eV": 4.1, "1000 eV": 2.44}, "its_peak": {"eV": 61, "Å²": 10.7}, "BEB_rate_coefficient_for_Maxwellian_electrons_m³_per_s": {"kT = 2 eV": {"value": 5.6e-16, "with_the_methods'_highest_and_lowest_ionisation_energies": [5.5e-16, 6.4e-16]}, "kT = 3 eV": {"value": 3.7e-15, "with_the_methods'_highest_and_lowest_ionisation_energies": [3.6e-15, 4e-15]}, "kT = 5 eV": {"value": 2e-14, "with_the_methods'_highest_and_lowest_ionisation_energies": [2e-14, 2.1e-14]}, "kT = 10 eV": {"value": 8.8e-14, "with_the_methods'_highest_and_lowest_ionisation_energies": [8.8e-14, 9.1e-14]}}, "on_G₀W₀'s_levels": {"G₀W₀_levels_[binding_eV,kinetic_eV,electrons,make-up]": [[8.8, 16.8, 2, "42% Si 3p, 28% Si 3s"], [10.4, 17.3, 2, "87% S 3p"], [11.5, 23.6, 2, "38% S 3p, 34% C 2p"], [13.4, 20.9, 2, "43% S 3p, 23% H 1s"], [14.4, 24.9, 2, "58% C 2p, 35% H 1s"], [14.7, 21.8, 2, "47% C 2p, 29% H 1s"], [15.9, 16.7, 2, "30% Si 3s, 29% S 3p"], [22.4, 30.0, 2, "44% C 2s, 34% H 1s"], [23.0, 13.3, 2, "56% S 3s"], [279.1, 435.5, 2, "99% C 1s", "DFT's"]], "BEB_cross_section_Å²": {"10 eV": 0.318, "12 eV": 1.15, "15 eV": 2.75, "20 eV": 5.61, "30 eV": 9.13, "50 eV": 11.3, "70 eV": 11.4, "100 eV": 10.5, "200 eV": 7.82, "500 eV": 4.35, "1000 eV": 2.58}, "its_peak": {"eV": 60, "Å²": 11.5}, "BEB_rate_coefficient_for_Maxwellian_electrons_m³_per_s": {"kT = 2 eV": 5.6e-16, "kT = 3 eV": 3.8e-15, "kT = 5 eV": 2.1e-14, "kT = 10 eV": 9.6e-14}, "agreement": "Its first level, at 8.78 eV, is 2% above ωB97M-V's vertical ionisation energy. Its peak is 8% above that on Hartree–Fock's levels, and its rate at kT = 3 eV is 4% above theirs."}, "in_ωB97M-V": {"dipole_moment_D": 0.49, "mean_polarisability_Å³": 10.2}, "atoms_in_ωB97X-D3(BJ)_Å": "Si 0.000 0.000 0.000; C -0.272 -0.736 -1.728; H -1.317 -0.908 -1.996; H 0.238 -1.709 -1.743; H 0.201 -0.117 -2.493; S -1.644 -0.983 0.915; H -1.434 -0.518 2.153", "run_times": ["ωB97X-D3(BJ) relaxations of a neutral species, with its vibrations, and its single points in four functionals and with spin–orbit coupling, and its ions at that structure, its Hartree–Fock orbitals and its dipole in small fields, in PySCF (7 atoms): 194 s on 4 vCPUs (AMD EPYC).", "ωB97X-D3(BJ) single points of a neutral and its cation, with the neutral's Hartree–Fock orbitals and G0W0 levels, in PySCF (7 atoms): 32 s on 4 vCPUs (Intel Xeon)."]}